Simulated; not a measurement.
{"formula": "K2NaIrH6", "space_group": "Fm-3m", "property": "relaxed structure and formation energy", "method": {"name": "r²SCAN", "program": "dft", "known_error": "On compounds other than oxides and halides in our tests, it missed measured formation enthalpies by 0.06 eV per atom and volumes by 1.6% on average. Its competing phases and elements may have used any of our builds. Put on one zero, their energies agreed within 0.13 meV per atom in nine of ten, but about one magnetic run in fifty ended in another state."}, "notes": ["A learned potential took the relaxation's first steps, and DFT finished it. No distortion of lower symmetry was looked for, except any that an order of spins or orbitals brings, so the crystal may be unstable against one.", "The values with spin–orbit coupling rest on a further run, with no atom moved. All the others leave it out.", "The hull is built from a list of measured and predicted phases of these elements, in the same method. Most of those were relaxed by a learned potential and then loosely by DFT, which in a few left the potential's cell as it was.", "In our tests the cohesive energies of 22 transition metals missed by 0.4 eV per atom on average, and a compound carries its elements' errors in proportion.", "The formation energy leaves out zero-point energy, which matters with so much hydrogen.", "The formation energy is relative to bcc K, bcc Na, fcc Ir and H₂ molecules.", "Our list of phases has no other structure of this formula, so none was compared.", "The gap in r²SCAN is typically 20 to 30% too narrow, by our tests.", "With spin–orbit coupling a gap in r²SCAN is usually too narrow, so it needn't be nearer the real one than the gap without."], "values": {"formation_energy_eV_per_atom": -0.464, "energy_above_hull_meV_per_atom": 4, "cohesive_energy_eV_per_atom": 2.86, "band_gap_eV": 2.92, "gap_is_direct": true, "least_direct_gap_eV": 2.92, "density_g_per_cm3": 3.85, "volume_Å3_per_atom": 12.9, "magnetic_order": "none", "formation_energy_with_spin_orbit_eV_per_atom": -0.463, "band_gap_with_spin_orbit_eV": 2.6, "least_direct_gap_with_spin_orbit_eV": 2.62, "dimensions_of_bonding": 3, "is_polar": false, "nearest_neighbours_Å": {"Ir–H": 1.68, "Na–H": 2.33, "K–H": 2.85}, "neighbours": {"K": "12 H at 2.85 Å [distorted KH₁₂ cuboctahedron]", "Na": "6 H at 2.33 Å [NaH₆ octahedron]", "Ir": "6 H at 1.68 Å [IrH₆ octahedron]", "H": "1 Ir at 1.68 Å, 1 Na at 2.33 Å and 4 K at 2.85 Å"}, "shortest_distances_of_other_pairs_Å": {"K–Na": 3.47, "K–Ir": 3.47}, "lowest_mixture_of_other_formulas": [{"formula": "K3IrH6", "space_group": "Fm-3m", "share_of_atoms": 0.667, "formation_energy_eV_per_atom": -0.468, "structure_is_from": "OQMD"}, {"formula": "Na3IrH6", "space_group": "Pnma", "share_of_atoms": 0.333, "formation_energy_eV_per_atom": -0.468, "structure_is_from": "the Materials Project"}], "energy_above_that_mixture_meV_per_atom": 4}, "structure": {"cell": {"a": 8.021}, "sites": [["K", "8c", 0.25, 0.25, 0.25], ["Na", "4a", 0, 0, 0], ["Ir", "4b", 0.5, 0.5, 0.5], ["H", "24e", 0.2903, 0, 0]], "relaxed_in": "r²SCAN", "before_relaxation": {"source": "a calculated one from the Alexandria database", "space_group": "Fm-3m", "cell": {"a": 8.034}, "sites": [["K", "8c", 0.25, 0.25, 0.25], ["Na", "4a", 0, 0, 0], ["Ir", "4b", 0.5, 0.5, 0.5], ["H", "24e", 0.289, 0, 0]]}}, "notes_on_the_results": {"notes": ["Through its 6 H, Na shares corners with 6 Ir. Through its 6 H, Ir shares corners with 6 Na. That count leaves out K.", "No moments survive from a start with parallel spins.", "The band gap is direct, at X. The valence bands are as high at W, to within 0.01 eV."]}, "run_times": {"relaxation_and_ground_state": ["The learned potential PET-MAD, first guess at the structure, which DFT may not use (10 atoms): 10 s on 4 vCPUs (AMD EPYC).", "r²SCAN single point, 3 runs (10 atoms): from 5 s (4×4×4 k-mesh) to 7 s (7×7×7 k-mesh) on 4 vCPUs (Intel Xeon), summing to 19 s.", "r²SCAN relaxation (10 atoms, 4×4×4 k-mesh, 5 steps): 7 s on 4 vCPUs (Intel Xeon).", "r²SCAN single point with band energies, 2 runs (10 atoms, 4×4×4 k-mesh): 6 s (bands at 33 k-points) and 6 s (bands at 19 k-points) on 4 vCPUs (Intel Xeon).", "r²SCAN+SOC single point with band energies (10 atoms, 4×4×4 k-mesh, bands at 10 k-points): 12 s on 4 vCPUs (Intel Xeon).", "r²SCAN+SOC single point with band energies (10 atoms, 4×4×4 k-mesh, with a search for the band edges over many further k-points): 4 s on 16 vCPUs (AMD EPYC).", "Together these used 5.1 vCPU-minutes."]}}